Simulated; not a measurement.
{"formula": "Cr2Ni6Pd", "space_group": "C2/m", "property": "Bader charges", "method": {"name": "r²SCAN, with Bader's analysis of the density", "program": "our DFT code", "known_error": "In our tests on over 100 crystals, our DFT code's and VASP's mean charges of an element differed by 0.01 e in the median, and by about 0.3 e at most, in perchlorates, where our DFT code's match a calculation with all the electrons."}, "notes": ["A Bader charge is not an oxidation state: in a salt it's usually smaller, and in an alloy it also counts how the atoms share the space.", "Our own script averages the atoms' charges, and gives any maximum of the density on a bond between two like atoms of a non-metal or metalloid to those atoms.", "Electrons between the atoms, as in an electride, count as an atom's unless the density has a maximum there.", "The remaining notes are on the crystal's structure and ground state.", "r²SCAN puts the magnetic metals Cr, Fe and Co too low in energy beside many of their compounds, so one that has been made can seem unstable, most of all where that element is among its competing phases.", "r²SCAN can give a metal moments that are too large, or that the real one lacks, and can choose the wrong order."], "structure": {"cell": {"a": 8.053, "b": 3.562, "c": 7.608, "beta": 108.91}, "sites": [["Cr", "4i", 0.323, 0, 0.7667], ["Ni", "4i", 0.0031, 0, 0.3412], ["Ni", "4i", 0.3366, 0, 0.4485], ["Ni", "4i", 0.3352, 0, 0.1189], ["Pd", "2a", 0, 0, 0]], "relaxed_in": "r²SCAN", "starting_structure": "a calculated one from the Alexandria database"}, "values": {"mean_charges_e": {"Cr": 0.88, "Ni": -0.19, "Pd": -0.61}, "mean_basin_volumes_Å3": {"Cr": 9.8, "Ni": 11.4, "Pd": 15.2}}, "ground_state": {"method": "r²SCAN", "program": "our DFT code", "energy_above_hull_meV_per_atom": 75, "magnetic_order": "antiferromagnetic"}, "run_times": {"this_property": ["Our DFT code, r²SCAN single point with Bader charges (18 atoms, 432 k-points, spin-polarised): 4.9 min on 16 vCPUs (AMD EPYC)."]}}